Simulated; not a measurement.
{"formula": "Mg2B24C", "space_group": "P-4n2", "property": "point defect", "of": {"defect": "Si on C's site"}, "method": {"name": "r²SCAN supercell at one k-point, searched from several starting structures in PBEsol, corrected for its size, and set against HSE06's band edges", "program": "VASP 6.6.1, with our DFT code for the band edges and the permittivity, and pydefect 0.10.1 for the correction", "known_error": "This sort of defect wasn't checked systematically, but donors' levels deeper than 0.1 eV were 0.4 eV from measured ones on average, and anion vacancies' 0.6 eV; formation energies were 0.5 eV off for Schottky and Frenkel pairs, nearly all in halides, and a like calculation of neutral oxygen vacancies was 0.8 eV off."}, "notes": ["Charges from +2 to −2 were calculated, in a supercell of 108 atoms whose images lie 10.2 Å apart. There, at one mean-value k-point, away from Γ, VASP relaxed eleven defect structures with PBEsol, and then, with r²SCAN, the best at each charge that the defect held. A relaxation stops, often at its first step in the second functional, once it is predicted to gain under 4 meV more in the first or 8 meV in the second, and that gain is counted. One that runs out of steps may have up to 50 meV left. The size correction (after Kumagai and Oba) uses a static permittivity of 10.2.", "The remaining notes are on the crystal's structure and ground state.", "The gap in r²SCAN is typically 20 to 30% too narrow, by our tests."], "caution": "Some of these results are doubtful; see the notes after them.", "structure": {"cell": {"a": 8.947, "c": 5.077}, "sites": [["Mg", "2a", 0, 0, 0], ["Mg", "2c", 0, 0.5, 0.25], ["B", "8i", 0.0778, 0.2407, 0.9153], ["B", "8i", 0.0797, 0.3252, 0.5985], ["B", "8i", 0.0926, 0.7692, 0.0874], ["B", "8i", 0.0985, 0.6938, 0.4164], ["B", "8i", 0.116, 0.1283, 0.6245], ["B", "8i", 0.2354, 0.2514, 0.4149], ["C", "2b", 0, 0, 0.5]], "relaxed_in": "r²SCAN", "starting_structure": "a calculated one from the Materials Project"}, "values": {"host_band_gap_eV": 3.39, "stable_charges": [0], "transition_levels": [], "formation_energy_with_fermi_level_at_valence_band_top_eV": {"+1": 1.64, "0": 1.37}, "formation_energy_with_fermi_level_in_mid_gap_eV": 1.37, "growth_for_these_energies": {"favours_the_defect": "most", "chemical_potentials_from_elements_at_0_K_eV": {"Si": -0.33, "C": -1.56}, "in_equilibrium_with": ["solid Mg₂B₂₅ (structure by analogy)", "solid MgB₇ from the Materials Project", "solid MgSi₂B₁₂ from the Materials Project"]}}, "ground_state": {"method": "r²SCAN", "program": "our DFT code", "energy_above_hull_meV_per_atom": 0, "magnetic_order": "none"}, "notes_on_the_results": {"notes": ["Aligned by the mean electrostatic potential, HSE06's valence-band top lies 0.50 eV below r²SCAN's, and its conduction-band bottom 0.15 eV above r²SCAN's, whose gap is 2.74 eV with the supercell's settings. Unless it is said below, a deep level stays put while those edges move, so its depth changes by that edge's shift.", "The defect is neutral at every Fermi level, with no level in the gap. No positive state was found to be stable in the gap (though the crossing (+1/0) lies only 0.26 eV inside the valence band).", "At a charge of 0, it has 4 B at 1.88 Å, where C had 4 B at 1.67 Å.", "With the Fermi level at the valence-band top, the formation energy is 2.41 eV at a charge of +2. By these runs that charge is never stable, and in a larger cell the defect may not keep it.", "At a charge of +1, where it isn't stable, the last carriers may be the band's own, which only so small a cell holds near the defect. An electron that might trap itself beside it wasn't sought. Only the nearest neighbours are listed, so longer bonds may be left out. HSE06 often makes so wide a gap too narrow, by a few tenths of an eV or, in the widest, by over 2 eV, so levels may lie further from one edge or both than is given, and one just inside the true gap may be missed. The edges' error also passes into the formation energies of charged states, and of those with a shallow or localised carrier."]}, "run_times": {"this_property": ["Our DFT code, r²SCAN single point (54 atoms, 24 k-points): 19 s on 4 vCPUs (AMD EPYC).", "Our DFT code, HSE06 single point with band energies (54 atoms, 45 k-points, bands at 1 k-point): 2.7 min on 16 vCPUs (AMD EPYC).", "Our DFT code, r²SCAN single point with band energies (54 atoms, 54 k-points, bands at 4 k-points): 11 s on 16 vCPUs (AMD EPYC).", "Our DFT code, r²SCAN DFPT Γ-point phonons, permittivity and Born charges with their ground state (54 atoms, 54 k-points, further k-points of its own for the field's response): 3.8 min on 16 vCPUs (AMD EPYC).", "pydefect, finite-size charge corrections, 12 runs: 2 to 3 s each on 4 vCPUs, summing to 30 s.", "Its runs, timed or not, include those on the perfect crystal, and any on an element, but not those behind its hull of competing phases."]}}